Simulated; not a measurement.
{"formula": "SrTa2O6", "space_group": "P4/mmm", "property": "Seebeck coefficient against doping and temperature", "of": {"carriers": "electrons"}, "method": {"name": "Boltzmann equation at a constant relaxation time, on HSE06's bands with spin–orbit coupling, as our own script fitted them to its levels and r²SCAN's", "program": "The DFT code and BoltzTraP2 26.3.1", "known_error": "In our only tests with gaps over 1 eV in r²SCAN, on three oxides and TiCoSb, whose gaps reach 2.2 eV, it fell short of all 14 measured coefficients, typically by a third."}, "notes": ["BoltzTraP2 interpolated the bands from 192 k-points that symmetry leaves distinct, and misses further points near the edges by about 1 meV.", "Each mass is that of one parabolic band with as many electrons and the same conductivity or Seebeck coefficient.", "While one sign of carrier conducts, the coefficient depends on how the relaxation time changes with energy, and not on its length. The second set of values has scattering in proportion to the density of states, which in doped crystals missed measurements by more, nearly always falling short, and sometimes had the wrong sign.", "The highest power factor is sought among the dopings of 10¹⁷ to 10²¹ per cm³ that give the coefficient the carriers' own sign, and leave the Fermi level within 0.5 eV of the gap.", "Doping only moves the Fermi level in the static crystal's bands, which is crude at 10²¹ per cm³. Phonon drag and polarons are left out, and whether the crystal can be so doped or so heated isn't calculated.", "The remaining notes are on the crystal's structure and ground state.", "The gap in r²SCAN is typically 20 to 30% too narrow, by our tests."], "caution": "Some of these results are doubtful; see the notes after them.", "structure": {"cell": {"a": 3.932, "c": 7.969}, "sites": [["Sr", "1a", 0, 0, 0], ["Ta", "2h", 0.5, 0.5, 0.2605], ["O", "1c", 0.5, 0.5, 0], ["O", "1d", 0.5, 0.5, 0.5], ["O", "4i", 0, 0.5, 0.2334]], "relaxed_in": "r²SCAN", "starting_structure": "a calculated one from the Open Quantum Materials Database"}, "values": {"net_doping_per_cm3": [1e+18, 1e+19, 1e+20, 1e+21], "seebeck_coefficient_microvolt_per_K": {"300 K": [-465, -271, -103, -22], "600 K": [-558, -361, -176, -46], "900 K": [-613, -416, -225, -72]}, "seebeck_coefficient_with_scattering_by_density_of_states_microvolt_per_K": {"300 K": [-409, -221, -74, -14], "600 K": [-504, -308, -127, -24], "900 K": [-557, -360, -172, -35]}, "seebeck_coefficient_by_axis_microvolt_per_K": {"a": {"300 K": [-466, -272, -103, -22], "600 K": [-559, -362, -177, -45], "900 K": [-613, -416, -225, -68]}, "c": {"300 K": [-414, -218, -49, -55], "600 K": [-492, -296, -119, -212], "900 K": [-596, -402, -242, -304]}}, "conductivity_over_relaxation_time_1e18_per_ohm_m_s": {"300 K": [0.063, 0.63, 6.2, 51], "600 K": [0.061, 0.61, 6.0, 50], "900 K": [0.059, 0.58, 5.7, 48]}, "conductivity_over_relaxation_time_by_axis_1e18_per_ohm_m_s": {"a": {"300 K": [0.093, 0.93, 9.2, 76], "600 K": [0.091, 0.9, 8.9, 74], "900 K": [0.087, 0.87, 8.5, 71]}, "c": {"300 K": [0.004, 0.038, 0.2, 0.61], "600 K": [0.0024, 0.023, 0.17, 1.1], "900 K": [0.0018, 0.018, 0.15, 2.4]}}, "fermi_level_above_the_conduction_band_bottom_eV": {"300 K": [-0.07, -0.01, 0.09, 0.39], "600 K": [-0.2, -0.08, 0.07, 0.39], "900 K": [-0.36, -0.17, 0.02, 0.38]}, "conductivity_mass_in_electron_masses": {"300 K": [0.44, 0.45, 0.46, 0.55], "600 K": [0.46, 0.46, 0.47, 0.56], "900 K": [0.48, 0.48, 0.49, 0.58]}, "seebeck_mass_in_electron_masses": {"300 K": [0.8, 0.81, 0.8, 0.75], "600 K": [0.83, 0.83, 0.84, 0.78], "900 K": [0.84, 0.84, 0.85, 0.82]}, "highest_power_factor_over_relaxation_time_1e10_W_per_m_K2_s": {"300 K": 6.9, "600 K": 20, "900 K": 34}, "doping_at_that_power_factor_per_cm3": {"300 K": 6e+19, "600 K": 2e+20, "900 K": 3e+20}, "seebeck_coefficient_at_that_power_factor_microvolt_per_K": {"300 K": -140, "600 K": -122, "900 K": -143}, "gap_of_these_bands_eV": 3.59}, "ground_state": {"method": "r²SCAN", "program": "dft", "energy_above_hull_meV_per_atom": 27, "magnetic_order": "none"}, "notes_on_the_results": {"notes": ["The bands are r²SCAN's, corrected by a fit to HSE06's own levels at 42 k-points. Near the edges the fit misses a point that is left out of it by about 5 meV, on average.", "The bands have a gap of 3.59 eV, against a gap of 2.61 eV in r²SCAN with spin–orbit coupling.", "Within 0.3 eV of their bottom, the conduction bands have minima at Γ (one valley) and at Z (one valley, 0.15 eV higher). Valleys with a barrier of under 15 meV between them count as one.", "The values without an axis are for grains of all orientations side by side. It can conduct under 5% as well along c as it does at best, so the coefficient there is of little use.", "The remaining notes are on the crystal's structure and ground state.", "The crystal lies 27 meV per atom above another structure of this formula, a measured one (COD 1534928) in space group Pnma."]}, "run_times": {"this_property": ["r²SCAN+SOC single point with band energies, 3 runs (9 atoms, 64 k-points): from 8 s (bands at 40 k-points) to 17 s (bands at 140 k-points) on 16 vCPUs (Intel Xeon), summing to 39 s.", "r²SCAN+SOC single point with band energies (9 atoms, 64 k-points, bands at 12 k-points): 27 s on 4 vCPUs (Intel Xeon).", "Gaussian-process model of a hybrid's correction to the bands, 3 runs: 1 s each on 4 vCPUs (AMD EPYC), summing to 3 s.", "HSE06+SOC single point with band energies, 2 runs (9 atoms, 75 k-points, light settings): 69 s (bands at 18 k-points) and 1.8 min (bands at 12 k-points) on 16 vCPUs.", "BoltzTraP2, band interpolation and Boltzmann transport (9 atoms, 10 bands, 192 irreducible k-points): 7 s on 4 vCPUs (AMD EPYC).", "BoltzTraP2, band interpolation and search for valleys (9 atoms, 10 bands, 192 irreducible k-points): 3 s on 4 vCPUs (AMD EPYC).", "Together these used 60 vCPU-minutes."]}}